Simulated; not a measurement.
{"formula": "Ra4Mo3O10", "space_group": "Immm", "property": "altermagnetism and spin splitting", "method": {"name": "r²SCAN+U (U = 2.7 eV on Mo)", "program": "dft", "known_error": "Its classing of a given order agreed with a second analysis for all 137 antiferromagnets in our tests, so it is as sure as the calculated order and structure."}, "notes": ["These values belong to the calculated collinear order, which may well not be the real one, and another order would have others.", "In the calculated order, spins are parallel out to 4.12 Å, and opposed in all of the Mo1–Mo1 pairs at 4.18 Å and in all of the Mo2–Mo2 pairs at 4.18 Å. An element's sites are numbered as they come in the structure. The real crystal's pattern can be another.", "The values leave out spin–orbit coupling.", "The remaining notes are on the crystal's structure and ground state.", "Nearly all the compounds of Ra from which the hull is built are copies of like elements' compounds, so a missing competing phase is likelier than usual.", "r²SCAN+U can choose the wrong magnetic order, or give one to a crystal that really has none.", "With a U, an order of the d orbitals can distort a crystal far more than it really does."], "caution": "The crystal's structure or ground state is in some doubt; see the notes after the results.", "structure": {"cell": {"a": 4.122, "b": 4.181, "c": 30.151}, "sites": [["Ra", "4i", 0, 0, 0.2982], ["Ra", "4i", 0, 0, 0.4319], ["Mo", "2a", 0, 0, 0], ["Mo", "4i", 0, 0, 0.1366], ["O", "2b", 0, 0.5, 0.5], ["O", "2d", 0.5, 0, 0.5], ["O", "4i", 0, 0, 0.0647], ["O", "4i", 0, 0, 0.2038], ["O", "4j", 0.5, 0, 0.1357], ["O", "4j", 0.5, 0, 0.3638]], "relaxed_in": "r²SCAN+U (U = 2.7 eV on Mo)", "starting_structure": "a guess, made by putting other elements into another crystal's structure, with its cell estimated from like compounds, by learned potentials and a fit to DFT's volumes"}, "values": {"is_altermagnet": false, "largest_spin_moment_within_a_sphere_μB": 1.25}, "ground_state": {"method": "r²SCAN+U", "program": "dft", "energy_above_hull_meV_per_atom": 22, "magnetic_order": "antiferromagnetic"}, "notes_on_the_results": {"notes": ["It isn't an altermagnet, since a translation takes one spin's atoms to the other's, which makes the two spins' bands the same at every k-point. None of the orders that were searched is one.", "The remaining notes are on the crystal's structure and ground state.", "The crystal's structure is within 0.1 Å of space group I4/mmm.", "The crystal's relaxation began in space group I4/mmm with 17 atoms in the primitive cell, and didn't keep that symmetry.", "The crystal comes out as a metal with its U, which suits insulators: a U favours moments, and an order of charges or orbitals that would open a gap can be missed."]}}